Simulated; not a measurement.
{"formula": "VO(TeO3)", "space_group": "P2_1/c", "property": "band gap and magnetic moments under pressure", "method": {"name": "r²SCAN+U (U = 1 eV on V), from cells of slightly less and more volume with the shape and atoms relaxed, at 0 K", "program": "dft", "known_error": "In our tests of r²SCAN on nine mostly stiff crystals without moments, the gap's dE/d ln V was on average 1.0 eV from the measured one and its dE/dP 7 meV per GPa, though a soft crystal's error per GPa can be many times that, and those tests say nothing of a magnet's slopes."}, "notes": ["The slopes leave out spin–orbit coupling, which can change them.", "The remaining notes are on the crystal's structure and ground state.", "r²SCAN+U can choose the wrong magnetic order, or give one to a crystal that really has none.", "A U can give moments to a compound with one d electron that really has none, as it does the metal SrVO₃, and VO₂, whose ions really pair."], "values": {"gap_slope_with_pressure_meV_per_GPa": -36.1, "gap_slope_with_log_volume_eV": 2.65, "least_direct_gap_slope_with_log_volume_eV": 2.26, "log_moment_slope_with_log_volume": 0.25, "hydrostatic_bulk_modulus_GPa": 73.3}, "structure": {"cell": {"a": 5.114, "b": 4.944, "c": 12.675, "beta": 106}, "sites": [["V", "4e", 0.1182, 0.2237, 0.067], ["Te", "4e", 0.3223, 0.195, 0.3341], ["O", "4e", 0.0723, 0.0769, 0.2019], ["O", "4e", 0.126, 0.0491, 0.4304], ["O", "4e", 0.2391, 0.548, 0.5142], ["O", "4e", 0.4456, 0.1121, 0.6597]], "relaxed_in": "r²SCAN+U (U = 1 eV on V)", "starting_structure": "a calculated one from the Materials Project"}, "ground_state": {"method": "r²SCAN+U", "program": "dft", "energy_above_hull_meV_per_atom": 0, "band_gap_eV": 1.33, "band_gap_with_spin_orbit_eV": 1.32, "magnetic_order": "ferromagnetic"}, "notes_on_the_results": {"notes": ["With 2% less and more volume (steps of 0.02 in ln V), and the shape and atoms relaxed, in the same magnetic order, the pressure changes by +1.54 and −1.39 GPa, which is a bulk modulus of 73.3 GPa. Each 1% of volume changes a by 0.46%, b by 0.43% and c by 0.13%, and the angles too.", "The r²SCAN+U gap changes by −55 meV when squeezed and by +51 meV when stretched, so dE/d ln V is 2.65 eV and dE/dP is −36.1 meV per GPa.", "The least direct gap changes by −46 meV when squeezed and by +45 meV when stretched, so its dE/d ln V is 2.26 eV and its dE/dP is −30.8 meV per GPa.", "The integral of the spin density's size, which is 0.22 μB per atom, changes by −0.50% when squeezed and by +0.51% when stretched, so d ln m/d ln V is 0.25. The net moment doesn't change.", "The remaining notes are on the crystal's structure and ground state.", "Another structure of this formula, a measured one (COD 1530411) in space group P2_1/c too but with its atoms arranged differently, lies 10 meV per atom above the crystal.", "The gap depends on the magnetic order: on the k-points of the final runs in r²SCAN+U, an order with opposed spins at +1.2 meV per V has a gap about 0.4 eV wider than the given order's."]}, "run_times": {"this_property": ["r²SCAN+U relaxation in a fixed cell, 7 runs (24 atoms, 120 k-points, spin-polarised): from 30 s (2 steps) to 79 s (6 steps) on 16 vCPUs (AMD EPYC), summing to 6.3 min.", "r²SCAN+U single point with band energies, 3 runs (24 atoms, 120 k-points, bands at 42 k-points, spin-polarised): 18 to 34 s each on 16 vCPUs (AMD EPYC), summing to 76 s.", "Together these used 2.0 vCPU-hours."]}}